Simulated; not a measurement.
{"formula": "ZrSeS", "space_group": "P3m1", "property": "an insulator's gap by self-consistent GW, with excitons in the screening", "method": {"name": "QSGW with the vertex, starting from the crystal as relaxed in r²SCAN+rVV10", "program": "VASP 6.6.1; our DFT code", "as_run": ["QSGW with the vertex, by VASP on top of our DFT code's G₀W₀, on the structure that r²SCAN+rVV10 relaxed in our DFT code, without spin–orbit coupling or phonons. Starting from HSE06, the levels and orbitals are iterated in both G and the screening, first plainly and then with the attraction between electrons and holes in the screening."], "by_quantity": ["band gap, least direct gap: QSGW with the vertex"], "in_general": "Quasiparticle self-consistent GW, with a vertex that adds the attraction between electrons and holes to its screening, and so removes most of plain QSGW's excess. A like method missed measured gaps by 0.3 eV on average over 101 crystals (Großmann and colleagues, 2025). Spin–orbit coupling and phonons, which both narrow gaps, are left out. Our DFT code calculates the first step and VASP the further cycles. Our own scripts extrapolate the first step in plane waves and k-points, add the cycles' change, corrected for their coarse mesh, and interpolate onto denser bands.", "caveats": ["Real crystals have S and Se mixed at random. This is an ordered model, with S on one side of each layer and Se on the other."]}, "notes": ["QSGW with the vertex, by VASP on top of our DFT code's G₀W₀, on the structure that r²SCAN+rVV10 relaxed in our DFT code, without spin–orbit coupling or phonons. Starting from HSE06, the levels and orbitals are iterated in both G and the screening, first plainly and then with the attraction between electrons and holes in the screening.", "The attraction between electrons and holes makes the electrons screen more strongly, and that is what narrows the gap."], "values": {"band_gap_by_QSGW_with_the_vertex_in_eV": 1.58, "least_direct_gap_by_QSGW_with_the_vertex_in_eV": 2.25}, "structure": {"cell": {"a": 3.731, "c": 6.029}, "sites": [["Zr", "1a", 0, 0, 0], ["Se", "1b", "1/3", "2/3", 0.2686], ["S", "1c", "2/3", "1/3", 0.7697]], "relaxed_in": "r²SCAN+rVV10", "starting_structure": "a calculated one from the Materials Project"}, "notes_on_the_results": {"notes": ["Band gap by QSGW with the vertex: 1.58 eV, indirect, from Γ to L. The least direct gap is 2.25 eV, at Γ.", "Between the two edge states HSE06 gives a gap of 1.31 eV, one step of GW from it gives 1.71, QSGW gives 1.77 and QSGW with the vertex gives 1.58."], "on_the_method": {"caveats": ["The vertex's step is from 32 k-points, with 8 filled bands and 39 empty ones. The numerical error is about ±0.11 eV, its largest part from the first step's extrapolations."], "uncertainty_of_the_calculation": {"band gap": "0.11 eV"}}}, "run_times": {"this_calculation": ["Our DFT code, G₀W₀@HSE06 quasiparticle energies with their ground state (3 atoms, 144 k-points, 182 bands, 100 eV screening cutoff): 44 s on 4 vCPUs (AMD EPYC).", "Our DFT code, G₀W₀@HSE06 quasiparticle energies with their ground state (3 atoms, 240 k-points, 182 bands, 100 eV screening cutoff): 24 s on 16 vCPUs (AMD EPYC).", "Our DFT code, G₀W₀@r²SCAN quasiparticle energies with their ground state, 4 runs (3 atoms, 9 k-points): from 6 s (182 bands, 100 eV screening cutoff) to 41 s (1,337 bands, 400 eV screening cutoff) on 4 vCPUs (Intel Xeon), summing to 70 s.", "Our DFT code, r²SCAN+rVV10 single point with band energies, 2 runs (3 atoms, 375 k-points): 5 s (bands at 48 k-points) and 8 s (bands at 5 k-points) on 4 vCPUs (Intel Xeon)."]}}